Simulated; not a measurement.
{"formula": "SrCaZn2Ge2", "space_group": "P-3m1", "property": "electric field gradients and quadrupole couplings", "method": {"name": "r²SCAN", "program": "dft", "known_error": "In our tests on 74 crystals, 83 quadrupole couplings of various elements lay typically 10% from the measured ones, and within 25% four times in five, though small ones can be far off."}, "notes": ["The gradients are for atoms at rest. Vzz is the tensor's principal value of largest size. A coupling is the size of eQVzz/h, for the isotope's tabulated quadrupole moment Q (Stone, IAEA, INDC(NDS)-0833, 2021)."], "caution": "Some of these results are doubtful; see the notes after them.", "structure": {"cell": {"a": 4.299, "c": 8.615}, "sites": [["Sr", "1a", 0, 0, 0], ["Ca", "1b", 0, 0, 0.5], ["Zn", "2d", "1/3", "2/3", 0.2672], ["Ge", "2d", "1/3", "2/3", 0.7391]], "relaxed_in": "r²SCAN", "starting_structure": "a calculated one from the Open Quantum Materials Database"}, "values": {"sites": {"Sr": {"Vzz_1e21_V_per_m2": -0.97, "asymmetry": 0.0, "isotope": "87Sr", "quadrupole_coupling_size_MHz": 7.12, "highest_NQR_line_MHz": 1.19}, "Ca": {"Vzz_1e21_V_per_m2": -0.03}, "Zn": {"Vzz_1e21_V_per_m2": 11.2, "asymmetry": 0.0, "Vzz_axis": "along c", "isotope": "67Zn", "quadrupole_coupling_size_MHz": 32.9, "highest_NQR_line_MHz": 9.88}, "Ge": {"Vzz_1e21_V_per_m2": -1.47, "asymmetry": 0.0, "isotope": "73Ge", "quadrupole_coupling_size_MHz": 6.96, "highest_NQR_line_MHz": 1.16}}}, "ground_state": {"method": "r²SCAN", "program": "dft", "energy_above_hull_meV_per_atom": 0, "magnetic_order": "none"}, "notes_on_the_results": {"notes": ["At Sr, Ca and Ge, a coarser mesh of k-points may change the gradient by up to a quarter, or by 0.04 × 10²¹ V/m² where it is small.", "At Ca the asymmetry comes out as 0.00, and 43Ca's coupling and highest NQR line as 0.032 and 0.007 MHz. Only Vzz is given as a value, and it shows only that the gradient is near zero, since in a metal so small a one may be mostly the k-mesh's noise."]}, "run_times": {"this_property": ["r²SCAN single point with electric field gradients (6 atoms, 3,630 k-points): 14 s on 16 vCPUs (AMD EPYC).", "r²SCAN single point with electric field gradients (6 atoms, 1,800 k-points): 22 s on 4 vCPUs (AMD EPYC).", "Together these used 5.2 vCPU-minutes."]}}